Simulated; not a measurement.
{"formula": "AgCl", "space_group": "Fm-3m", "property": "sound speeds, the Debye temperature, and rough estimates of the thermal conductivity", "method": {"name": "Christoffel's equation for sound, starting from the crystal as relaxed in BEEF-vdW", "program": "VASP 6.6.1", "run_in": "BEEF-vdW", "by_quantity": ["Debye temperature, longitudinal speed of sound, transverse speed of sound: BEEF-vdW, from the elastic constants"], "in_general": "The elastic constants, from strained cells in the ground state's own method, give the speeds and the Debye temperature. Cahill's model gives the conductivity of a glass, and Slack's formula a rough one for the crystal, with no scattering calculated and the anharmonicity guessed from Poisson's ratio. In our test on 51 measured crystals, with r²SCAN's elastic constants, Slack's was typically off by a factor of 2.6, either way. The ground state's own program gives the stresses. Our own scripts fit the elastic constants to them, and apply the published formulas."}, "structure": {"cell": {"a": 5.702}, "sites": [["Ag", "4a", 0, 0, 0], ["Cl", "4b", 0.5, 0.5, 0.5]], "relaxed_in": "BEEF-vdW", "starting_structure": "a measured one from the Crystallography Open Database"}, "values": {"longitudinal_sound_speed_of_a_polycrystal_in_km/s": 2.94, "shear_sound_speed_of_a_polycrystal_in_km/s": 1.19, "Debye_mean_of_the_sound_speeds_in_km/s": 1.34, "highest_sound_speed_in_any_direction_in_km/s": 3.01, "lowest_sound_speed_in_any_direction_in_km/s": 1.11, "acoustic_impedance_of_a_polycrystal_in_MRayl": 15.1, "Debye_temperature_from_the_elastic_constants_in_K": 140, "least_lattice_thermal_conductivity_at_300_K_by_Cahill's_model_in_W/(m_K)": 0.35, "lattice_thermal_conductivity_at_300_K_by_Slack's_formula_in_W/(m_K)": 0.5}, "notes_on_the_results": {"notes": ["Sound, from the elastic constants by VASP's BEEF-vdW: in a polycrystal 2.94 km/s lengthwise and 1.19 in shear, from a bulk modulus of 34.7 GPa, a shear modulus of 7.2 GPa and a density of 5.13 g/cm³. Its acoustic impedance is 15.1 MRayl.", "The three waves' speeds in km/s are 3.01, 1.11 and 1.11 along a. Over all directions they range from 1.11 to 3.01.", "Debye temperature: 140 K, from a mean speed of 1.34 km/s, which is over the single crystal's directions and weights the slowest waves most.", "Cahill's model gives 0.35 W/(m K) at 300 K for the conductivity that its lattice would have as a glass, which is roughly the least that it could have.", "Slack's formula gives 0.48 W/(m K) at 300 K, for 2 atoms in the primitive cell and a Grüneisen parameter of 2.66, which is only guessed from Poisson's ratio, 0.40. No scattering of phonons was calculated."]}, "run_times": {"this_calculation": ["The learned potential PET-OMat, finite-difference Hessian to precondition DFT's relaxation, 2 runs (2 atoms): 1 s each on 4 vCPUs (AMD EPYC).", "VASP, BEEF-vdW relaxation in a fixed cell for the elastic constants, 2 runs (2 atoms, 7×7×7 k-mesh, 1 step): 22 to 23 s each on 16 vCPUs (AMD EPYC).", "Together these used 12 vCPU-minutes."]}}